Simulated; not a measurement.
{"formula": "Rb2PbU3O12", "space_group": "R-3m", "property": "electric field gradients and quadrupole couplings", "method": {"name": "r²SCAN", "program": "dft", "known_error": "In our tests on 74 crystals, 83 quadrupole couplings of various elements lay typically 10% from the measured ones, and within 25% four times in five, though small ones can be far off."}, "notes": ["The gradients are for atoms at rest. Vzz is the tensor's principal value of largest size. A coupling is the size of eQVzz/h, for the isotope's tabulated quadrupole moment Q (Stone, IAEA, INDC(NDS)-0833, 2021). A site's number counts its element's sites in the structure's order. The gradients are calculated with harder PAW data than usual, which can change the gradients at elements other than U by about a tenth.", "Spin–orbit coupling is left out, which can move the gradients at and beside Pb and U. In our tests it moved some heavy elements' by next to nothing, and Bi's in Bi₂Se₃ by over half.", "The remaining notes are on the crystal's structure and ground state.", "Where empty 5f levels set the gap, that in r²SCAN can be far narrower than a hybrid functional's, and we haven't tested it against measurement.", "With spin–orbit coupling a gap in r²SCAN is usually too narrow, so it needn't be nearer the real one than the gap without."], "structure": {"cell": {"a": 7.956, "c": 18.795}, "sites": [["Rb", "6c", 0, 0, 0.3786], ["Pb", "3a", 0, 0, 0], ["U", "9d", 0.5, 0, 0.5], ["O", "18h", 0.1273, 0.8727, 0.1856], ["O", "18h", 0.1308, 0.8692, 0.9363]], "relaxed_in": "r²SCAN", "starting_structure": "a calculated one from the Alexandria database"}, "values": {"sites": {"Rb": {"Vzz_1e21_V_per_m2": 0.5, "asymmetry": 0.0, "isotope": "87Rb", "quadrupole_coupling_size_MHz": 1.63, "highest_NQR_line_MHz": 0.815}, "Pb": {"Vzz_1e21_V_per_m2": 2.34, "asymmetry": 0.0}, "U": {"Vzz_1e21_V_per_m2": 24.1, "asymmetry": 0.78, "Vzz_axis": "at 27° to its shortest bond (to O)"}, "O1": {"Vzz_1e21_V_per_m2": 2.0, "asymmetry": 0.74, "isotope": "17O", "quadrupole_coupling_size_MHz": 1.24, "highest_NQR_line_MHz": 0.343}, "O2": {"Vzz_1e21_V_per_m2": 7.36, "asymmetry": 0.27, "isotope": "17O", "quadrupole_coupling_size_MHz": 4.55, "highest_NQR_line_MHz": 1.35}}}, "ground_state": {"method": "r²SCAN", "program": "dft", "energy_above_hull_meV_per_atom": 47, "magnetic_order": "none"}, "run_times": {"this_property": ["r²SCAN single point with electric field gradients (18 atoms, 5×5×5 k-mesh, 800 eV cutoff): 3.4 min on 4 vCPUs (Intel Xeon)."]}}